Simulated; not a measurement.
{"material": "amorphous SiO₂/largely crystalline HfO₂ with an oxide layer of 75% Sn and 25% La", "family": "dipole layers between amorphous silica and largely crystalline hafnia", "design": {"dopant": "Sn", "codopant": "La", "share": 25}, "added_cations_1e14_per_cm2": {"La": 1.81, "Sn": 5.44}, "method": "Learned potentials made this structure. NEP89 quenched the two films, and PET-MAD relaxed them, and then, with every mass set to 25 u, melted the middle of the stack at 5000 K, held it at 3200 K for 4.5 ps, cooled it to 1400 K in 9 ps and then to 100 K, and relaxed it. r²SCAN at 500 eV (PAW, Γ point, dipole correction) then relaxed it for up to 12 steps, towards 0.12 eV/Å. Atoms tagged 0 stayed where the potentials put them, and those tagged 2 moved as one body. The undoped stacks' and crystalline oxides' values were calculated beforehand in the DFT code, with the same PAW files. A threshold shift is the vacuum step of a blank, which is the same stack with a layer of HfO₂, less this stack's.", "check_against_measurements": "This method missed its check: for six elements, differences between mean shifts were 0.32 V off, where 0.25 was allowed and predicting no change gives 0.44. That supports a large change's direction, and not its size. The other quantities are unchecked. No measured shift was compared for Sn.", "limits": "There is no silicon channel, gate metal or fixed charge, and the layer was put at the interface by hand. The potentials have no explicit long-range electrostatics. PET-MAD's energies favour large dipoles more than r²SCAN's do, so it probably exaggerates differences between layers. The slab's free faces can set its gap. The melt's height is fixed by an assumed volume for each oxide, which the added thickness mostly repeats.", "note": "This is one small glass. Its step scatters from glass to glass by 0.6 to 1.2 V, depending on the layer, so only the mean of many is a prediction. A state's shares are as the DFT code divides it among the atoms, and another division would give other shares.", "zero_of_the_shifts": "The blank only adds HfO₂ to HfO₂, which should shift nothing, yet its vacuum step lies 0.26 ± 0.05 V from that of the stack with no layer, for an unknown cause. So the zero of these shifts is unsure by about that much, and those from the blank were mostly more negative than the measured ones. This layer's mean shift is negative from the blank and positive from the stack with no layer, so the calculation doesn't show which way it moves a threshold.", "threshold_shift_of_all_cells_V": {"mean": -0.218, "standard_error": 0.074, "cells": 124, "mean_from_the_stack_with_no_layer": 0.048}, "r2SCAN": {"vacuum_step_hafnia_less_silica_eV": -1.739, "slab_gap_eV": 3.391, "highest_filled_state_shares": {"O": 0.94, "Si": 0.0, "Hf": 0.05, "La": 0.0, "Sn": 0.0}, "lowest_empty_state_shares": {"O": 0.58, "Si": 0.04, "Hf": 0.04, "La": 0.01, "Sn": 0.33}, "threshold_shift_V": -0.086, "largest_force_left_eV_per_angstrom": 0.116, "dopants": {"La": {"effective_coordination_number": 6.35, "oxygen_bond_angstrom": 2.467, "share_of_its_oxygens_on_Si": 0.42, "share_of_its_oxygens_on_Hf": 0.58}, "Sn": {"effective_coordination_number": 4.8, "oxygen_bond_angstrom": 2.013, "share_of_its_oxygens_on_Si": 0.44, "share_of_its_oxygens_on_Hf": 0.52}}, "Si_O_Si_bridges": 39, "oxygens_on_one_Si": 18, "O_O_bonds": 0}, "structure_from_the_learned_potentials": {"cell_angstrom": [10.5, 10.5, 29.0], "elements": "O Si O O O O O O Si Si O O O Si O O O Si O O Si O O O Si Si O Si Si Si Si O O O O O O Si Si O Si O Si O O O O O Si Si O O O Si O O O Si O O Si O Si O O Si Si O O O O O Hf O O O Hf O O O O O O O O O Hf O Hf O O O O O O O Hf O O O O O Hf O Hf O O O Hf O Hf Hf Hf O O O Hf O Hf Hf O O O Hf Hf O Hf O Hf O O Hf O O O Hf O Hf Hf Hf O Hf O O O La O Sn Sn O O O O O O O Sn O Sn O La O Sn O O Sn O", "tags": "11000011000111110101000110110001100010001001010111000100100101010110100021211122221122221212212211122111121222221212111121122122212211111212211111111111111111111111111", "positions_angstrom": [[7.113, 10.421, 16.068], [0.759, 1.177, 9.194], [7.84, 9.416, 5.546], [8.157, 5.403, 7.335], [1.144, 0.239, 5.793], [3.814, 4.537, 5.533], [4.754, 9.342, 10.004], [6.448, 0.936, 9.699], [5.002, 1.686, 6.068], [2.759, 5.348, 6.496], [5.724, 2.92, 5.322], [2.08, 1.852, 12.131], [3.032, 9.783, 12.303], [0.895, 2.896, 11.649], [7.15, 4.541, 11.451], [2.412, 7.124, 10.981], [7.448, 3.324, 8.844], [8.514, 5.422, 11.12], [1.737, 1.59, 7.915], [0.641, 10.487, 13.048], [8.158, 5.497, 5.708], [0.932, 2.723, 5.595], [3.029, 6.828, 5.914], [9.204, 5.014, 9.713], [8.46, 8.483, 10.964], [9.995, 9.21, 8.598], [9.845, 8.586, 10.09], [6.86, 1.436, 15.572], [6.322, 9.556, 6.112], [4.019, 7.942, 6.53], [8.679, 4.283, 8.386], [5.269, 5.736, 9.915], [8.032, 6.943, 11.107], [1.177, 5.092, 6.395], [6.14, 9.698, 7.73], [0.122, 8.522, 5.55], [9.528, 5.174, 12.324], [4.744, 5.787, 8.392], [5.435, 4.437, 5.777], [9.903, 0.354, 8.648], [5.556, 4.48, 10.962], [5.652, 0.36, 5.452], [0.051, 3.935, 6.173], [1.572, 4.345, 11.787], [9.838, 3.474, 7.567], [5.223, 3.18, 10.047], [8.956, 8.503, 7.586], [1.432, 0.143, 10.308], [9.885, 6.587, 16.369], [6.146, 2.348, 8.995], [4.578, 7.365, 7.967], [5.369, 8.294, 5.698], [9.338, 4.465, 5.219], [1.845, 0.257, 11.896], [8.583, 6.984, 5.308], [2.973, 9.179, 6.439], [0.466, 2.509, 10.104], [1.333, 9.26, 6.396], [5.412, 1.902, 7.614], [8.661, 1.204, 18.217], [9.041, 8.372, 5.964], [7.824, 8.314, 17.937], [1.845, 1.586, 6.295], [7.351, 9.112, 10.012], [5.596, 4.886, 7.339], [7.691, 2.515, 18.337], [6.125, 9.882, 9.346], [3.397, 1.702, 5.886], [5.221, 4.528, 18.001], [3.217, 5.222, 8.079], [0.969, 8.95, 7.953], [6.674, 5.241, 5.078], [6.496, 7.766, 23.495], [2.961, 6.276, 17.861], [10.452, 6.028, 23.869], [5.926, 4.758, 15.124], [2.627, 7.122, 16.008], [8.314, 4.004, 18.542], [2.394, 9.524, 23.916], [5.199, 9.515, 23.865], [2.712, 4.268, 22.092], [10.493, 4.28, 21.905], [3.916, 9.578, 20.35], [0.852, 4.012, 18.143], [2.394, 6.018, 23.91], [7.968, 0.77, 22.104], [6.494, 0.767, 23.492], [7.64, 9.52, 23.922], [2.764, 4.588, 19.004], [10.499, 0.771, 21.908], [10.072, 6.817, 17.95], [10.444, 2.531, 23.859], [2.718, 0.769, 22.101], [0.063, 7.315, 13.215], [5.249, 7.761, 21.907], [7.971, 7.774, 22.111], [4.771, 3.414, 16.235], [4.571, 6.981, 15.63], [2.246, 8.969, 16.361], [5.242, 4.266, 21.899], [2.388, 2.523, 23.911], [4.007, 2.749, 20.19], [5.874, 4.441, 19.898], [10.472, 9.958, 17.896], [2.023, 0.228, 17.408], [0.001, 7.785, 21.916], [1.387, 1.135, 19.107], [7.965, 4.275, 22.099], [3.832, 6.018, 22.382], [7.635, 2.52, 23.91], [9.083, 6.024, 22.395], [1.244, 4.272, 23.489], [0.132, 7.564, 19.707], [5.248, 0.762, 21.904], [5.268, 7.972, 18.591], [5.197, 6.011, 23.861], [3.586, 7.742, 19.545], [9.524, 2.533, 20.312], [10.041, 4.408, 19.671], [1.506, 3.778, 16.207], [5.193, 2.519, 23.858], [9.685, 10.456, 15.14], [4.019, 5.785, 20.241], [1.25, 7.774, 23.499], [1.245, 0.772, 23.493], [1.272, 5.716, 19.941], [3.834, 9.519, 22.387], [7.64, 6.017, 23.92], [9.078, 2.524, 22.385], [9.224, 6.107, 20.348], [10.45, 9.532, 23.88], [3.829, 2.52, 22.381], [5.059, 7.303, 12.7], [10.31, 3.467, 15.151], [1.785, 8.481, 19.213], [6.988, 8.307, 19.732], [0.832, 5.912, 15.905], [6.49, 4.268, 23.487], [10.124, 0.666, 19.664], [9.087, 9.524, 22.399], [2.719, 7.771, 22.104], [4.506, 5.785, 13.882], [1.445, 1.622, 15.912], [3.096, 3.262, 17.442], [5.335, 1.81, 15.161], [6.41, 6.443, 17.042], [10.132, 2.563, 12.646], [3.946, 8.274, 11.432], [1.346, 6.184, 12.345], [6.868, 2.512, 16.898], [6.525, 2.444, 19.496], [8.538, 9.216, 12.404], [2.604, 6.536, 13.91], [9.279, 9.266, 20.24], [4.714, 4.547, 12.307], [3.248, 4.309, 15.167], [9.914, 8.998, 13.793], [6.492, 10.154, 19.751], [8.784, 9.754, 16.914], [3.892, 0.566, 17.969], [8.288, 4.255, 14.109], [8.016, 1.99, 14.569], [10.433, 1.616, 14.392], [6.727, 6.162, 19.683], [8.578, 5.735, 15.95], [4.88, 0.841, 19.691], [9.57, 8.092, 15.689]]}, "structure_after_r2SCAN": {"cell_angstrom": [10.5, 10.5, 29.0], "elements": "O Si O O O O O O Si Si O O O Si O O O Si O O Si O O O Si Si O Si Si Si Si O O O O O O Si Si O Si O Si O O O O O Si Si O O O Si O O O Si O O Si O Si O O Si Si O O O O O Hf O O O Hf O O O O O O O O O Hf O Hf O O O O O O O Hf O O O O O Hf O Hf O O O Hf O Hf Hf Hf O O O Hf O Hf Hf O O O Hf Hf O Hf O Hf O O Hf O O O Hf O Hf Hf Hf O Hf O O O La O Sn Sn O O O O O O O Sn O Sn O La O Sn O O Sn O", "tags": "11000011000111110101000110110001100010001001010111000100100101010110100021211122221122221212212211122111121222221212111121122122212211111212211111111111111111111111111", "positions_angstrom": [[6.957, 10.495, 15.851], [0.75, 1.176, 9.162], [7.84, 9.416, 5.546], [8.157, 5.403, 7.335], [1.144, 0.239, 5.793], [3.814, 4.537, 5.533], [4.628, 9.505, 9.906], [6.513, 0.933, 9.678], [5.002, 1.686, 6.068], [2.759, 5.348, 6.496], [5.724, 2.92, 5.322], [2.103, 1.907, 12.033], [2.984, 9.798, 12.271], [0.937, 2.953, 11.526], [7.238, 4.54, 11.417], [2.446, 7.078, 10.71], [7.448, 3.324, 8.844], [8.563, 5.489, 11.081], [1.737, 1.59, 7.915], [0.576, 10.62, 12.933], [8.158, 5.497, 5.708], [0.932, 2.723, 5.595], [3.029, 6.828, 5.914], [9.238, 5.04, 9.69], [8.372, 8.511, 10.94], [9.995, 9.21, 8.598], [9.758, 8.622, 10.078], [6.737, 1.471, 15.225], [6.322, 9.556, 6.112], [4.019, 7.942, 6.53], [8.679, 4.283, 8.386], [5.356, 5.718, 9.872], [7.982, 6.961, 11.092], [1.177, 5.092, 6.395], [6.14, 9.698, 7.73], [0.122, 8.522, 5.55], [9.625, 5.367, 12.286], [4.744, 5.787, 8.392], [5.435, 4.437, 5.777], [9.903, 0.354, 8.648], [5.634, 4.464, 10.899], [5.652, 0.36, 5.452], [0.051, 3.935, 6.173], [1.605, 4.404, 11.57], [9.838, 3.474, 7.567], [5.253, 3.154, 10.032], [8.956, 8.503, 7.586], [1.449, 0.152, 10.256], [9.82, 6.608, 16.018], [6.166, 2.331, 8.979], [4.578, 7.365, 7.967], [5.369, 8.294, 5.698], [9.338, 4.465, 5.219], [1.84, 0.312, 11.837], [8.583, 6.984, 5.308], [2.973, 9.179, 6.439], [0.44, 2.516, 10.029], [1.333, 9.26, 6.396], [5.412, 1.902, 7.614], [8.672, 1.412, 17.782], [9.041, 8.372, 5.964], [7.858, 8.376, 17.694], [1.845, 1.586, 6.295], [7.199, 9.04, 10.017], [5.596, 4.886, 7.339], [7.656, 2.696, 17.91], [6.073, 9.912, 9.325], [3.397, 1.702, 5.886], [5.167, 4.67, 17.612], [3.217, 5.222, 8.079], [0.969, 8.95, 7.953], [6.674, 5.241, 5.078], [6.461, 8.039, 23.059], [2.89, 6.466, 17.49], [10.417, 6.3, 23.433], [5.855, 4.867, 14.858], [2.53, 7.251, 15.638], [8.15, 4.225, 18.159], [2.359, 9.797, 23.48], [5.164, 9.788, 23.429], [2.677, 4.541, 21.656], [10.458, 4.552, 21.469], [3.84, 9.825, 19.915], [0.788, 4.174, 17.813], [2.359, 6.291, 23.474], [7.933, 1.042, 21.668], [6.459, 1.04, 23.056], [7.605, 9.793, 23.486], [2.674, 4.818, 18.669], [10.464, 1.044, 21.472], [10.024, 6.73, 17.61], [10.409, 2.804, 23.423], [2.683, 1.042, 21.665], [0.289, 7.815, 12.56], [5.214, 8.034, 21.471], [7.936, 8.046, 21.675], [4.68, 3.505, 15.907], [4.474, 7.118, 15.315], [2.13, 9.103, 15.923], [5.207, 4.538, 21.463], [2.353, 2.796, 23.475], [4.015, 2.982, 19.778], [5.847, 4.556, 19.476], [10.346, 9.884, 17.692], [2.033, 0.283, 17.09], [-0.034, 8.058, 21.48], [1.333, 1.273, 18.69], [7.93, 4.548, 21.663], [3.797, 6.291, 21.946], [7.6, 2.793, 23.474], [9.048, 6.296, 21.959], [1.21, 4.545, 23.053], [-0.02, 7.978, 19.159], [5.212, 1.035, 21.468], [5.209, 8.148, 18.234], [5.162, 6.284, 23.425], [3.514, 7.944, 19.145], [9.481, 2.834, 19.863], [9.958, 4.786, 19.213], [1.437, 3.854, 15.908], [5.158, 2.792, 23.422], [9.604, 10.535, 14.993], [3.96, 6.016, 19.838], [1.215, 8.046, 23.063], [1.21, 1.045, 23.057], [1.206, 5.99, 19.537], [3.799, 9.792, 21.951], [7.605, 6.289, 23.484], [9.043, 2.797, 21.949], [9.14, 6.489, 19.924], [10.415, 9.804, 23.444], [3.794, 2.792, 21.945], [5.021, 7.351, 12.441], [10.099, 3.435, 15.124], [1.759, 8.733, 18.718], [6.902, 8.411, 19.447], [0.753, 5.955, 15.503], [6.455, 4.541, 23.051], [10.077, 0.95, 19.307], [9.052, 9.797, 21.963], [2.684, 8.044, 21.668], [4.431, 5.866, 13.619], [1.433, 1.689, 15.628], [3.018, 3.431, 17.14], [5.226, 1.879, 14.835], [6.327, 6.592, 16.697], [10.17, 2.723, 12.54], [3.837, 8.339, 11.257], [1.246, 6.24, 12.062], [6.844, 2.649, 16.471], [6.491, 2.544, 19.062], [8.388, 9.265, 12.372], [2.519, 6.605, 13.606], [9.207, 9.578, 19.885], [4.772, 4.504, 12.22], [3.169, 4.378, 14.833], [9.884, 9.082, 13.62], [6.462, 10.285, 19.36], [8.651, 9.916, 16.691], [3.894, 0.751, 17.544], [8.15, 4.224, 13.932], [7.903, 1.926, 14.19], [10.351, 1.674, 14.22], [6.634, 6.312, 19.298], [8.479, 5.825, 15.602], [4.886, 1.021, 19.277], [9.57, 8.123, 15.397]]}, "run_times": ["melt and quench of 2 cells with the learned potential PET-MAD, 64 runs (167 atoms): 2,199 to 6,487 s each on 4 vCPUs (AMD EPYC, Intel Xeon).", "r²SCAN relaxation, 127 runs (167 atoms): 126 to 1,233 s each on 16 vCPUs (AMD EPYC, Intel Xeon).", "HSE06 single point, 4 runs (167 atoms): 661 to 1,401 s each on 16 vCPUs (AMD EPYC, Intel Xeon)."]}